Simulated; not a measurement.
{"material": "Pt(001) on SiO₂(110) (rutile structure)", "family": "metal films on oxides and halides", "design": {"metal": "Pt(001)", "substrate": "r-SiO2(110)"}, "interface": "Pt(001) on SiO₂(110) (rutile structure)", "metal_structure": "fcc", "model": "A clean film on a clean face, at 0 K. It is strained to a common cell with at least six of its atoms to a layer, and never to a smaller one or a multiple of that, even where the two lattices match, so it usually meets the face at many different sites. The work of adhesion is the work to part them, or twice the metal's surface energy if that is less. The contact angle follows from it by the Young–Dupré equation.", "method": "r²SCAN+rVV10 with PAW at 450 eV, in the DFT code. The learned potential PET-MAD searched for the face's reconstruction and the film's placing, and DFT relaxed the lowest that it found, with the ceramic's lower half held and the film's outer layers rigid. There is no dipole correction. The ceramic's surface energy is the mean for slabs of six and of seven layers, which give 1.68 and 1.69 J/m², by r²SCAN+rVV10, with its own PAW datasets and a smooth cutoff centred on 540 eV. Those two had every atom free, 0.05 eV of smearing and a dipole correction. Each material's crystal, the ceramic's surface energy, the metal's and an insulator's band edges were calculated once beforehand, and aren't among this design's timed runs. The crystals and edges are from the DFT code, and a surface energy whose method isn't given above is from the DFT code.", "check_against_measurements": {"summary": "The work of adhesion was compared with published wetting, mostly read at second hand (Harding 1970, Ogino 1973, Li 1992, Gladkikh 2015, and others). Nearly all is of liquid drops, whose works were divided by 0.78, the median ratio of the liquids' measured tensions to the calculated surface energies. On 46 pairs, changes were 0.73 J/m² off, against 0.84 for predicting none, but changes of substrate alone were no better than predicting none, and Fe, Co and Ni on silica came out about 1 J/m² too low. So the least change is supported only for a change of metal. A single contact angle, fitted to all pairs, does better, at 0.60. Pairs that reacted in the laboratory were left out, though some are allowed here, such as Ti on MgO. The angle was not scored, and the height and the barrier are unchecked. Three pairs that were found later, on Y₂O₃ and BaTiO₃, were missed by 0.4 to 0.6 J/m², and leave those figures nearly as they are. Only 16 of the listed crystals were compared, so the rest are unchecked, as are films of Sb, Bi and compounds.", "properties": {"work of adhesion": {"bar": "missed, with an error in a change of 0.73 J/m² where at most 0.45 was allowed, and 73% of signs right where 80% were needed", "least_change_taken_as_resolved": "0.8 J/m²"}}, "failed": {"a work of adhesion's change between two substrates": "an error in a change of 0.68 J/m², against a bar of 0.45 and 0.60 for predicting no change"}}, "caution": "Some of these results are doubtful; see the notes after them.", "work_of_adhesion_J_per_m2": 1.18, "work_to_part_J_per_m2": 1.18, "work_to_part_before_sides_relax_J_per_m2": 2.36, "work_to_part_by_PET_MAD_J_per_m2": 0.48, "given_back_as_sides_relax_J_per_m2": {"film": 0.18, "ceramic": 1.0}, "contact_angle_degrees": 122, "metal_surface_energy_J_per_m2": 2.5, "ceramic_surface_energy_mean_of_both_faces_J_per_m2": 1.68, "first_layer_above_highest_ceramic_atom_angstrom": 1.87, "first_layer_to_nearest_ceramic_atom": {"Pt–O": {"least_angstrom": 2.23, "mean_angstrom": 2.63, "film_atoms": 6, "film_atoms_near_the_least": 4, "near_means_within_angstrom": 0.35}, "Pt–Si": {"least_angstrom": 2.36, "mean_angstrom": 3.18, "film_atoms": 6, "film_atoms_near_the_least": 1, "near_means_within_angstrom": 0.35}}, "in_the_top_angstrom_of_a_cell_of_the_bare_face": "1 O and 1 Si", "area_angstrom2": 47.3, "film_principal_strains": [0.0699, -0.0446], "angle_as_laid_between_film_shortest_in_plane_bond_and_face_shortest_repeat_degrees": 41.5, "k_mesh": [4, 4, 1], "electron_barrier_with_HSE06_edges_eV": 4.5, "ceramic_HSE06_gap_on_its_mesh_eV": 7.74, "barrier_range_over_the_middle_atoms_eV": 2.53, "barrier_definition": "The bulk's HSE06 conduction edge, lined up on the electrostatic potential at the slab's middle atoms, less the slab's r²SCAN+rVV10 Fermi level. The range is the span of those atoms' line-ups. That span is between single sites of a thin, relaxed slab, and isn't the mean's error. In 173 test designs the innermost atoms alone moved the mean by at most about 0.25 eV.", "bulk_HSE06_and_r2SCAN_edges_seconds_on_16_CPUs": 4, "crystals": ["SiO₂ is indexed in P42/mnm, with a = 4.175 Å, c = 2.668 Å, as DFT relaxed it. It started from the Crystallography Open Database's entry 9005796, which PET-MAD relaxed first."], "structure_relaxed_by_PET_MAD": {"cell_angstrom": [[-5.905, 2.668, 0.0], [-5.905, -5.336, 0.0], [0.0, 0.0, 27.034]], "elements": ["O", "O", "O", "Si", "Si", "Si", "O", "O", "O", "O", "O", "O", "Si", "Si", "Si", "O", "O", "O", "O", "O", "O", "Si", "Si", "Si", "O", "O", "O", "O", "O", "O", "Si", "Si", "Si", "O", "O", "O", "O", "O", "O", "Si", "Si", "Si", "O", "O", "O", "O", "O", "O", "Si", "Si", "Si", "O", "O", "O", "Pt", "Pt", "Pt", "Pt", "Pt", "Pt", "Pt", "Pt", "Pt", "Pt", "Pt", "Pt", "Pt", "Pt", "Pt", "Pt", "Pt", "Pt", "Pt", "Pt", "Pt", "Pt", "Pt", "Pt"], "positions_angstrom": [[-8.857, -2.671, 5.5], [-2.952, -0.003, 5.5], [-8.857, -0.003, 5.5], [-8.857, -1.337, 6.499], [-2.952, 1.331, 6.499], [-2.952, -1.337, 6.499], [-4.816, -4.004, 6.539], [-4.816, 1.332, 6.539], [-4.816, -1.336, 6.539], [-6.993, -1.336, 6.538], [-6.993, -4.004, 6.538], [-6.993, 1.332, 6.538], [-5.904, -2.67, 6.781], [-5.904, 2.666, 6.781], [-5.904, -0.002, 6.781], [-8.857, -2.669, 7.809], [-2.952, -0.001, 7.809], [-8.857, -0.001, 7.809], [-5.905, -2.668, 8.478], [-5.905, 2.667, 8.478], [-5.905, -0.001, 8.478], [-5.905, -1.334, 9.617], [-5.905, -4.002, 9.617], [-5.905, 1.334, 9.617], [-7.711, -1.334, 9.617], [-7.711, -4.002, 9.617], [-1.806, -1.334, 9.617], [-10.004, -1.334, 9.617], [-4.099, 1.334, 9.617], [-4.099, -1.334, 9.617], [-8.857, -2.668, 9.617], [-2.952, 0.0, 9.617], [-2.952, -2.668, 9.617], [-5.907, -2.671, 10.739], [-5.907, 2.656, 10.761], [-5.905, 0.015, 10.754], [-8.858, -2.673, 11.476], [-2.944, 0.003, 11.479], [-8.852, -0.002, 11.466], [-8.848, -1.334, 12.664], [-2.957, 1.338, 12.684], [-2.955, -1.345, 12.664], [-4.794, -4.03, 12.712], [-4.805, 1.331, 12.682], [-4.781, -1.308, 12.68], [-7.01, -1.307, 12.697], [-7.026, -4.037, 12.746], [-7.004, 1.336, 12.679], [-5.897, -2.665, 13.039], [-5.907, 2.682, 12.446], [-5.902, -0.016, 12.432], [-8.867, -2.657, 13.776], [-2.983, -0.02, 13.782], [-8.824, -0.002, 13.767], [-13.551, -1.607, 15.871], [-11.794, -3.7, 15.755], [-15.938, -3.048, 15.622], [-13.508, -5.72, 15.697], [-17.59, -5.154, 15.403], [-9.845, -1.948, 15.756], [-7.76, -2.238, 17.661], [-11.657, -1.765, 17.688], [-9.735, -3.995, 17.684], [-13.691, -3.596, 17.658], [-11.685, -5.837, 17.603], [-15.652, -5.29, 17.559], [-13.66, -1.575, 19.571], [-11.692, -3.798, 19.571], [-15.629, -3.354, 19.571], [-13.66, -5.577, 19.571], [-17.597, -5.132, 19.571], [-9.724, -2.02, 19.571], [-7.756, -2.242, 21.534], [-11.692, -1.797, 21.534], [-9.724, -4.021, 21.534], [-13.66, -3.576, 21.534], [-11.692, -5.799, 21.534], [-15.629, -5.354, 21.534]]}, "structure_relaxed_by_DFT": {"cell_angstrom": [[-5.905, 2.668, 0.0], [-5.905, -5.336, 0.0], [0.0, 0.0, 27.034]], "elements": ["O", "O", "O", "Si", "Si", "Si", "O", "O", "O", "O", "O", "O", "Si", "Si", "Si", "O", "O", "O", "O", "O", "O", "Si", "Si", "Si", "O", "O", "O", "O", "O", "O", "Si", "Si", "Si", "O", "O", "O", "O", "O", "O", "Si", "Si", "Si", "O", "O", "O", "O", "O", "O", "Si", "Si", "Si", "O", "O", "O", "Pt", "Pt", "Pt", "Pt", "Pt", "Pt", "Pt", "Pt", "Pt", "Pt", "Pt", "Pt", "Pt", "Pt", "Pt", "Pt", "Pt", "Pt", "Pt", "Pt", "Pt", "Pt", "Pt", "Pt"], "positions_angstrom": [[-8.857, -2.671, 5.5], [-2.952, -0.003, 5.5], [-8.857, -0.003, 5.5], [-8.857, -1.337, 6.499], [-2.952, 1.331, 6.499], [-2.952, -1.337, 6.499], [-4.816, -4.004, 6.539], [-4.816, 1.332, 6.539], [-4.816, -1.336, 6.539], [-6.993, -1.336, 6.538], [-6.993, -4.004, 6.538], [-6.993, 1.332, 6.538], [-5.904, -2.67, 6.781], [-5.904, 2.666, 6.781], [-5.904, -0.002, 6.781], [-8.857, -2.669, 7.809], [-2.952, -0.001, 7.809], [-8.857, -0.001, 7.809], [-5.905, -2.668, 8.478], [-5.905, 2.667, 8.478], [-5.905, -0.001, 8.478], [-5.905, -1.334, 9.617], [-5.905, -4.002, 9.617], [-5.905, 1.334, 9.617], [-7.711, -1.334, 9.617], [-7.711, -4.002, 9.617], [-1.806, -1.334, 9.617], [-10.004, -1.334, 9.617], [-4.099, 1.334, 9.617], [-4.099, -1.334, 9.617], [-8.857, -2.668, 9.617], [-2.952, 0.0, 9.617], [-2.952, -2.668, 9.617], [-5.906, -2.671, 10.748], [-5.905, 2.657, 10.752], [-5.904, 0.014, 10.743], [-8.853, -2.674, 11.446], [-2.941, 0.003, 11.45], [-8.855, 0.0, 11.44], [-8.844, -1.336, 12.639], [-2.955, 1.338, 12.658], [-2.948, -1.342, 12.641], [-4.783, -4.032, 12.674], [-4.796, 1.33, 12.649], [-4.773, -1.3, 12.646], [-7.014, -1.304, 12.654], [-7.025, -4.04, 12.703], [-7.005, 1.335, 12.646], [-5.894, -2.663, 12.962], [-5.902, 2.68, 12.447], [-5.9, -0.013, 12.428], [-8.864, -2.661, 13.74], [-2.97, -0.016, 13.745], [-8.819, -0.001, 13.73], [-13.563, -1.648, 15.771], [-11.793, -3.732, 15.676], [-15.93, -3.11, 15.61], [-13.544, -5.716, 15.647], [-17.626, -5.163, 15.316], [-9.895, -1.923, 15.7], [-7.781, -2.253, 17.554], [-11.705, -1.754, 17.606], [-9.763, -3.989, 17.586], [-13.715, -3.598, 17.572], [-11.727, -5.83, 17.548], [-15.686, -5.284, 17.49], [-13.694, -1.568, 19.453], [-11.725, -3.791, 19.453], [-15.662, -3.346, 19.453], [-13.694, -5.57, 19.453], [-17.63, -5.125, 19.453], [-9.757, -2.013, 19.453], [-7.789, -2.235, 21.416], [-11.725, -1.79, 21.416], [-9.757, -4.013, 21.416], [-13.694, -3.569, 21.416], [-11.725, -5.792, 21.416], [-15.662, -5.347, 21.416]]}, "notes_on_the_results": {"warnings": ["The film lies on a thinner slab than the surface energy is for, and wasn't tried on a thicker one."]}, "run_times": ["search of a film's placings with PET-MAD (78 atoms): 73 s on 16 vCPUs (AMD EPYC).", "r²SCAN+rVV10 relaxation of a slab, 5 runs (24 to 78 atoms): 30 to 415 s each on 16 vCPUs (AMD EPYC, Intel Xeon).", "r²SCAN+rVV10 levels of a slab (78 atoms): 106 s on 16 vCPUs (Intel Xeon)."]}